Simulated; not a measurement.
{"material": "amorphous Ta₆₉Si₂₁Pb₁₀ oxide", "nominal_atomic_percent": {"O": 69.18, "Pb": 3.08, "Si": 6.47, "Ta": 21.26}, "how_its_cells_were_made": "The learned potential PET-MAD-S 1.6 cooled 6 melts of about 102 atoms (starting temperature 4000 to 4500 K) at 89 to 99 K/ps, with its pressure corrected to DFT's, to 45% of their starting temperature, and then to 300 K in a few ps. VASP, in r²SCAN+rVV10 without spin, then relaxed each glass's atoms and volume at 0 K. Springs kept the hot anions from pairing. So fast a quench leaves more disorder than a real glass has, and the composition may really crystallise or unmix.", "cell": "Number 3 of 6. One cell's values scatter about the glass's.", "atoms_in_the_cell": {"O": 67, "Pb": 3, "Si": 7, "Ta": 20}, "structure": {"method": "A learned potential's quench, last relaxed in r²SCAN+rVV10 by our DFT code.", "cubic_cell_side_angstrom": 11.203, "positions_angstrom": {"O": [[8.5, 4.45, 8.07], [7.83, 6.25, 1.66], [1.16, 1.78, 4.95], [6.47, 7.81, 11.12], [1.23, 10.36, 4.83], [5.84, 3.4, 3.78], [11.13, 7.89, 4.73], [2.32, 7.34, 0.89], [11.07, 8.74, 8.95], [9.26, 11.18, 8.54], [8.32, 9.78, 4.01], [2.33, 7.04, 4.44], [10.29, 9.74, 6.33], [0.03, 0.42, 1.54], [1.08, 5.75, 2.58], [10.87, 1.59, 10.37], [1.5, 10.8, 9.3], [2.8, 2.95, 6.71], [5.33, 5.58, 7.0], [10.83, 7.88, 0.34], [7.6, 5.05, 5.3], [2.62, 0.69, 3.09], [0.38, 4.69, 8.06], [8.46, 2.11, 10.76], [4.37, 8.24, 6.0], [1.57, 4.94, 5.68], [9.75, 5.99, 3.55], [10.09, 3.05, 6.32], [10.23, 5.26, 1.04], [3.86, 8.53, 2.74], [11.15, 3.94, 4.21], [2.0, 3.31, 9.67], [5.51, 2.86, 6.42], [2.91, 5.4, 8.32], [3.4, 0.59, 5.57], [2.99, 7.81, 9.16], [5.74, 10.27, 5.3], [3.6, 10.03, 7.8], [5.05, 5.39, 1.46], [3.51, 1.42, 8.81], [6.15, 2.43, 9.79], [2.1, 1.27, 0.11], [0.73, 1.93, 7.72], [8.22, 2.44, 4.79], [5.49, 8.15, 8.27], [8.79, 1.46, 2.12], [1.29, 5.55, 10.46], [6.52, 2.78, 1.29], [8.73, 8.64, 9.83], [4.63, 1.13, 0.39], [6.2, 10.55, 10.05], [8.59, 3.97, 2.85], [9.11, 7.4, 7.43], [6.09, 8.06, 3.89], [10.04, 6.35, 9.65], [4.69, 5.63, 4.41], [6.34, 0.67, 3.33], [8.93, 10.48, 0.28], [7.37, 4.55, 10.8], [3.14, 9.94, 0.59], [6.68, 9.83, 1.61], [7.43, 9.56, 7.25], [5.22, 5.84, 9.93], [10.2, 5.61, 5.89], [5.55, 0.41, 7.69], [1.4, 9.45, 2.2], [1.44, 8.65, 6.75]], "Pb": [[4.3, 3.31, 2.01], [8.38, 2.02, 7.67], [8.57, 7.59, 5.04]], "Si": [[0.43, 9.17, 5.59], [10.2, 7.9, 10.04], [7.15, 2.97, 10.99], [1.67, 4.75, 9.08], [2.08, 0.5, 4.62], [9.09, 5.39, 2.16], [2.72, 8.71, 1.6]], "Ta": [[0.85, 3.18, 6.17], [0.65, 6.02, 4.42], [0.67, 6.33, 0.8], [4.12, 1.68, 6.93], [1.31, 1.52, 9.49], [5.44, 9.69, 7.07], [1.89, 0.03, 1.47], [5.04, 0.9, 9.91], [6.37, 5.97, 0.37], [7.28, 9.49, 11.11], [5.82, 4.54, 5.46], [9.79, 5.65, 7.87], [9.2, 9.5, 7.9], [7.32, 2.21, 3.12], [4.18, 7.47, 4.34], [9.36, 4.09, 4.78], [9.69, 0.92, 0.56], [2.05, 9.21, 8.44], [4.47, 6.55, 8.45], [6.61, 9.89, 3.59]]}}, "density": {"method": "The volume that VASP's r²SCAN+rVV10 gave after the learned potential's quench.", "known_error": "It was 4% from the measured density (root mean square) in 45 oxide glasses and dense films.", "g_per_cm3": 6.51}, "thermal_conductivity": {"method": "Calculated by the harmonic theory of Allen and Feldman, in r²SCAN+rVV10 without spin, by our plane-wave PAW DFT code. That relaxed the cell's atoms again at its volume, to 0.003 eV/Å, and found its force constants by perturbation theory, at 500 eV and Γ. They were interpolated to 4×4×4 wavevectors, with the long-ranged forces of the Born charges. A mode's diffusivity sums its couplings to the others by the heat flux, and we gave that sum's delta function a Gaussian's standard deviation of 1.2 meV, which is four spacings of the lower half of the modes. The modes have Bose–Einstein statistics, and the structure is frozen at every temperature. Anharmonicity, the long free paths of sound waves, any electrons' heat and a film's interfaces are left out.", "known_error": "It usually reads low, and it failed its check on films. For about 55 bulk oxide glasses at room temperature, it gave a median 0.8 of the measured value, and 0.65 to 1.1 for eight in ten. About a quarter of those were measured as diffusivities, which we multiplied by our own heat capacities. For 19 oxide and nitride films the median was 0.8 too, but that range was 0.5 to 1.6, and it predicted the changes between one laboratory's films no better than assuming none. In–Zn and In–Ga–Zn oxides read 0.45 to 0.75, and no oxide of Hf or Zr could be checked. Other temperatures are nearly unchecked, and the cold values can be much lower still, as Si₃N₄'s was at 100 K.", "at_300_k_w_per_m_k": 0.612, "along_x_y_and_z_at_300_k_w_per_m_k": [0.63, 0.626, 0.579], "by_temperature_w_per_m_k": {"100 K": 0.329, "150 K": 0.437, "200 K": 0.513, "250 K": 0.569, "300 K": 0.612, "400 K": 0.67, "500 K": 0.706, "600 K": 0.729}}, "dielectric_response": {"method": "Perturbation theory in r²SCAN+rVV10 by our DFT code, on a shifted 2×2×2 mesh, with the ions' part from the harmonic modes at Γ. One soft mode can dominate that part in a cell.", "known_error": "These weren't themselves checked against measurements. In 356 oxide cells both constants were a median 2% above those of a method in VASP, whose static constant erred by about 25% against measured oxides. That one was 1.6 to 1.8 times too high for five of nine films with much La or Zr, and only 0.4 to 0.6 of the four highest measured constants, those of Nb₂O₅, SrTa₂O₆, LaLuO₃ and a bismuth borate.", "electronic_dielectric_constant": 3.79, "static_dielectric_constant": 16.1, "mean_born_charges_e": {"O": -2.3, "Pb": 3.18, "Si": 3.77, "Ta": 5.89}}, "run_times": ["r²SCAN+rVV10 relaxation, perturbation theory with a field and Allen–Feldman sums in our DFT code (97 atoms): 546 s on 16 vCPUs (AMD EPYC)."]}